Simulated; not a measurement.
{"formula": "LaCuSe2", "space_group": "P3m1", "property": "band gap", "method": {"name": "HSE06, without phonons or spin–orbit coupling, but for the values that name the coupling", "program": "dft", "known_error": "In our tests on 80 compounds of Cu or Ag, HSE06 missed the measured gap by 0.35 eV on average, and was usually too narrow."}, "values": {"band_gap_eV": 2.13, "gap_type": "indirect", "valence_top_at": "Γ", "conduction_bottom_at": "L", "least_direct_gap_eV": 2.51, "least_direct_gap_at": "L", "band_gap_with_spin_orbit_eV": 2.08}, "structure": {"cell": {"a": 4.229, "c": 6.501}, "sites": [["La", "1a", 0, 0, 0], ["Cu", "1b", "1/3", "2/3", 0.3803], ["Se", "1b", "1/3", "2/3", 0.7518], ["Se", "1c", "2/3", "1/3", 0.2847]], "relaxed_in": "r²SCAN+rVV10", "starting_structure": "a calculated one from the Alexandria database"}, "ground_state": {"method": "r²SCAN+rVV10", "program": "dft", "energy_above_hull_meV_per_atom": 113, "band_gap_eV": 1.55, "magnetic_order": "none"}, "notes_on_the_results": {"notes": ["The gap with spin–orbit coupling is HSE06's, less the 0.05 eV that the coupling takes from the gap in r²SCAN on this structure.", "The remaining notes are on the crystal's structure and ground state.", "The crystal lies 113 meV per atom above another structure of this formula, a measured one (COD 1532579) in space group P2_1/c."]}, "run_times": {"this_property": ["HSE06 single point with band energies (4 atoms, 144 k-points, bands at 1 k-point): 11 s on 16 vCPUs (Intel Xeon).", "r²SCAN single point, 2 runs (4 atoms): 10 s (144 k-points) and 12 s (450 k-points) on 4 vCPUs (Intel Xeon).", "r²SCAN single point with band energies, 3 runs (4 atoms, 144 k-points): from 10 s (bands at 15 k-points) to 18 s (bands at 103 k-points) on 4 vCPUs (Intel Xeon), summing to 39 s.", "r²SCAN+SOC single point with band energies (4 atoms, 144 k-points, with a search for the band edges over many further k-points): 9 s on 16 vCPUs (Intel Xeon).", "Together these used 9.4 vCPU-minutes.", "Of these, the runs added for a study of the band edges with spin–orbit coupling (methods run: r²SCAN, r²SCAN+SOC) used 6.5 vCPU-minutes.", "A calculation may also rest on runs that weren't added for it."]}}